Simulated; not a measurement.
{"layers_of": "Al", "formula": "Al", "series": "Only the coverage changes.", "face": "Rh(211)", "about": "Part of a network of reactions for the thermal atomic layer deposition of Rh on itself. The slab was cut from the crystal at rev-vdW-DF2's lattice (a = 3.811 Å), and is 8.4 Å thick, with its lowest 50% of atoms held. It has (111) terraces three atoms wide, between (100) steps. In rev-vdW-DF2's tests of this slab with Cl, CO and an adatom, a finer k-mesh than the energies' moved an energy of adsorption by up to 0.02 eV (1.3%), a wider cell (where the site was the same) by 0.006 eV (0.4%), and more held layers by 0.03 eV (1.7%), where the percentages are of those energies' mean size. The clean slab has no moment in rev-vdW-DF2, but r²SCAN+rVV10 has a magnetic state that is 2 meV an atom lower, which isn't used.", "method": "Plane-wave PAW DFT in our DFT code. rev-vdW-DF2 made the structures and vibrations, from starts that learned potentials proposed, and r²SCAN+rVV10, optB88-vdW and RPBE are single points on those structures. optB88-vdW is close kin to rev-vdW-DF2, so their agreement shows little. RPBE has no dispersion, so it binds large fragments too weakly, to the slab and to each other. A star marks what is adsorbed. Energies are electronic, with no zero-point energy unless they say so. PET-MAD ran with D3 dispersion. The slab is Rh72, with its lowest 36 atoms held, in a cell of 1.07 nm² by 25 Å, with a dipole correction. Its k-mesh is 2×2 shifted for structures and 3×3 for energies, which are extrapolated from a Gaussian smearing of 0.2 eV. Each energy had a search for lower electronic states. rev-vdW-DF2's also tested for a magnet, and the other methods have spin only where it found one. Each layer is the lowest that was found with every copy whole and touching the slab, and with no atom of the slab over about 1.8 Å from its site. It has to repeat with the cell, so an order that doesn't fit is missed. Copies may not come within bonding distance, of about 1.25 single bonds, except by metal, Si or B atoms, or as bare P. Nothing here tests a layer against breaking up, or against a compound of the film.", "known_errors": ["Against 9 binding energies of H, O and small molecules on Ru, Rh and Ir, derived from measurements, the mean absolute error was 0.33 eV (29% of the mean size) in rev-vdW-DF2, 0.49 (43%) in r²SCAN+rVV10, 0.33 (29%) in optB88-vdW and 0.29 (25%) in RPBE. In rev-vdW-DF2, all of them were too strong. RPBE's error is mostly that of NH₃ and two alkanes, which it binds too weakly or not at all. In rev-vdW-DF2, 7 differences between them of over 0.2 eV (0.61 on average) were 25% off, and 100% had the right sign. So rev-vdW-DF2 missed our pass mark (0.2 eV and 25%, with differences under 50% off and 85% right in sign). Trends between faces are barely tested. No measured case had a halogen, a precursor or a large ligand, or was on Mo or a compound.", "Against the 7 densest layers seen in vacuum on Ru and Rh, the mean absolute error was 0.10 of a layer (17% of the mean size) in rev-vdW-DF2, 0.14 (23%) in r²SCAN+rVV10, 0.10 (17%) in optB88-vdW and 0.08 (14%) in RPBE. Ours end where one more molecule binds by under 30 kT, partly at assumed temperatures, and Cl's and Br's were 56% and 31% too dense in rev-vdW-DF2, though slow sticking may limit the measured ones. Against 2 measured falls of binding with coverage on Ru, the mean absolute error was 0.18 eV (41% of the mean size) in rev-vdW-DF2, 0.15 (34%) in r²SCAN+rVV10, 0.18 (40%) in optB88-vdW and 0.07 (16%) in RPBE. So rev-vdW-DF2 met our pass mark (20% in the layers, and 0.2 eV and 50% in the falls). No measured case was of a large ligand, or on Mo or a compound.", "For 42 random fragments and faces, a search twice as long from another seed differed by 0.010 eV a copy on average over 216 counts (4% of their mean change with coverage), and 0.24 at worst, where no atom of the slab had moved by over 0.8 Å. Where one had, it was 0.037 eV a copy on average over 69 counts (11% of their mean change with coverage), and 0.23 at worst.", "In 54 random cases with no spin in the narrower cells, VASP's r²SCAN+rVV10 gave the changes in a copy's mean energy with coverage within 0.011 eV of this program's on average (2.4% of their mean size), and 0.05 eV at worst."], "search": "At each count the learned potential PET-MAD began 64 to 80 relaxations, of ordered and random arrangements and of changes to the lowest. Another learned potential also ranked the lowest, with short anneals. DFT relaxed up to 4 of each count, and a lower one may exist.", "reaction": "Al(solid) → Al*", "how_to_read": "A further copy's energy is the mean for those added since the row before. Structures have z from the clean slab's highest atom. Only the last listed copy vibrates, with everything else still, and it needn't be a typical one.", "clean_face_in_rev-vdW-DF2": {"sides_Å": [[10.44, 0.0], [-2.09, 10.23]], "repeats_of_its_smallest_cell": 6, "work_function_eV": 5.15, "highest_atoms_Å": "Rh 5.91 0.85 -2.24; Rh 5.91 9.37 -2.24; Rh 3.82 2.55 -2.24; Rh 8.00 7.67 -2.24; Rh -0.35 5.96 -2.24; Rh 1.74 4.26 -2.24; Rh 0.00 8.52 -1.37; Rh 2.08 6.82 -1.37; Rh 0.00 0.00 -1.37; Rh 4.17 5.11 -1.37; Rh 6.26 3.41 -1.37; Rh 8.35 1.70 -1.37; Rh 2.43 9.36 -0.72; Rh 4.51 7.66 -0.72; Rh 2.43 0.84 -0.72; Rh 6.60 5.95 -0.72; Rh 8.69 4.25 -0.72; Rh 0.34 2.55 -0.72; Rh 4.83 1.66 0.00; Rh 6.92 -0.05 0.00; Rh 2.75 3.36 0.00; Rh 6.92 8.48 0.00; Rh -1.43 6.77 0.00; Rh 0.66 5.07 0.00"}, "layers": [{"copies": 1, "per_nm²": 0.9, "each_further_copy_eV": {"rev-vdW-DF2": -2.13, "r²SCAN+rVV10": -2.21, "optB88-vdW": -2.16, "RPBE": -1.81, "range": "0.40 eV, 19% of their mean size (0.08 eV without RPBE)", "signs": "agree"}, "in_rev-vdW-DF2": {"copies_by_their_bonds": {"Al to 5 Rh": 1}, "bonds_to_the_slab_Å": {"Al–Rh": "2.48 to 2.62"}, "mean_bader_charge_e": 1.36, "work_function_eV": 5.03, "largest_move_of_a_slab_atom_Å": 0.1, "the_last_copy's_wavenumbers_cm-1": "197 214 278", "structure_Å": "Al -1.13 9.27 0.62"}}, {"copies": 4, "per_nm²": 3.7, "each_further_copy_eV": {"rev-vdW-DF2": -2.11, "r²SCAN+rVV10": -2.21, "optB88-vdW": -2.12, "RPBE": -1.82, "range": "0.39 eV, 19% of their mean size (0.10 eV without RPBE)", "signs": "agree"}, "mean_of_all_copies_eV": {"rev-vdW-DF2": -2.12, "r²SCAN+rVV10": -2.21, "optB88-vdW": -2.13, "RPBE": -1.81}, "in_rev-vdW-DF2": {"copies_by_their_bonds": {"Al to 5 Rh": 4}, "bonds_to_the_slab_Å": {"Al–Rh": "2.45 to 2.60"}, "to_the_nearest_other_copy_Å": "2.90", "contacts_of_bonding_length_between_copies": {"Al–Al": 2}, "mean_bader_charge_e": 1.36, "work_function_eV": 4.79, "largest_move_of_a_slab_atom_Å": 0.14, "the_last_copy's_wavenumbers_cm-1": "209 223 275", "structure_Å": "Al -1.19 9.35 0.65; Al 5.07 4.24 0.65; Al 7.32 2.40 0.65; Al 1.05 7.52 0.65"}}, {"copies": 6, "per_nm²": 5.6, "each_further_copy_eV": {"rev-vdW-DF2": -1.89, "r²SCAN+rVV10": -2.08, "optB88-vdW": -1.85, "RPBE": -1.71, "range": "0.37 eV, 20% of their mean size (0.23 eV without RPBE)", "signs": "agree"}, "mean_of_all_copies_eV": {"rev-vdW-DF2": -2.04, "r²SCAN+rVV10": -2.17, "optB88-vdW": -2.03, "RPBE": -1.78}, "in_rev-vdW-DF2": {"copies_by_their_bonds": {"Al to 5 Rh": 6}, "bonds_to_the_slab_Å": {"Al–Rh": "2.53 to 2.59"}, "to_the_nearest_other_copy_Å": "2.69 to 2.70", "contacts_of_bonding_length_between_copies": {"Al–Al": 6}, "mean_bader_charge_e": 1.33, "work_function_eV": 4.76, "largest_move_of_a_slab_atom_Å": 0.15, "the_last_copy's_wavenumbers_cm-1": "219 248 291", "structure_Å": "Al 7.24 2.48 0.67; Al 5.15 4.18 0.67; Al 9.33 0.77 0.67; Al 3.07 5.89 0.67; Al -1.11 9.29 0.67; Al 0.98 7.59 0.67"}}, {"copies": 8, "per_nm²": 7.5, "each_further_copy_eV": {"rev-vdW-DF2": -1.39, "r²SCAN+rVV10": -1.46, "optB88-vdW": -1.4, "RPBE": -1.15, "range": "0.31 eV, 23% of their mean size (0.07 eV without RPBE)", "signs": "agree"}, "mean_of_all_copies_eV": {"rev-vdW-DF2": -1.88, "r²SCAN+rVV10": -1.99, "optB88-vdW": -1.88, "RPBE": -1.62}, "in_rev-vdW-DF2": {"copies_by_their_bonds": {"Al to 5 Rh": 6, "Al to 3 Rh": 2}, "bonds_to_the_slab_Å": {"Al–Rh": "2.46 to 2.63"}, "to_the_nearest_other_copy_Å": "2.68 to 2.89", "contacts_of_bonding_length_between_copies": {"Al–Al": 10}, "mean_bader_charge_e": 1.27, "work_function_eV": 4.51, "largest_move_of_a_slab_atom_Å": 0.19, "the_last_copy_is_bonded": "Al to 5 Rh", "the_last_copy's_wavenumbers_cm-1": "230 246 301", "structure_Å": "Al 3.55 8.63 1.45; Al -1.12 9.28 0.71; Al 5.17 4.19 0.67; Al 7.25 2.49 0.67; Al 0.97 7.58 0.71; Al 9.33 0.76 0.71; Al 1.48 1.80 1.45; Al 3.05 5.89 0.71"}}, {"copies": 10, "per_nm²": 9.4, "each_further_copy_eV": {"rev-vdW-DF2": -1.19, "r²SCAN+rVV10": -1.24, "optB88-vdW": -1.19, "RPBE": -1.0, "range": "0.24 eV, 21% of their mean size (0.05 eV without RPBE)", "signs": "agree"}, "mean_of_all_copies_eV": {"rev-vdW-DF2": -1.74, "r²SCAN+rVV10": -1.84, "optB88-vdW": -1.74, "RPBE": -1.5}, "in_rev-vdW-DF2": {"copies_by_their_bonds": {"Al to 5 Rh": 6, "Al to 3 Rh": 4}, "bonds_to_the_slab_Å": {"Al–Rh": "2.46 to 2.65"}, "to_the_nearest_other_copy_Å": "2.69 to 2.85", "contacts_of_bonding_length_between_copies": {"Al–Al": 16}, "mean_bader_charge_e": 1.2, "work_function_eV": 4.46, "largest_move_of_a_slab_atom_Å": 0.19, "the_last_copy_is_bonded": "Al to 3 Rh", "the_last_copy's_wavenumbers_cm-1": "159 199 275", "structure_Å": "Al 3.66 0.05 1.49; Al 3.07 5.88 0.72; Al 0.98 7.60 0.72; Al 9.33 0.77 0.72; Al 7.24 2.48 0.72; Al 5.14 4.17 0.74; Al -1.12 9.28 0.74; Al 7.83 5.16 1.49; Al 1.41 1.89 1.49; Al 5.58 7.00 1.49"}}, {"copies": 12, "per_nm²": 11.2, "each_further_copy_eV": {"rev-vdW-DF2": -1.43, "r²SCAN+rVV10": -1.45, "optB88-vdW": -1.47, "RPBE": -1.25, "range": "0.22 eV, 16% of their mean size (0.04 eV without RPBE)", "signs": "agree"}, "mean_of_all_copies_eV": {"rev-vdW-DF2": -1.69, "r²SCAN+rVV10": -1.77, "optB88-vdW": -1.69, "RPBE": -1.46}, "in_rev-vdW-DF2": {"copies_by_their_bonds": {"Al to 3 Rh": 6, "Al to 5 Rh": 6}, "bonds_to_the_slab_Å": {"Al–Rh": "2.46 to 2.59"}, "to_the_nearest_other_copy_Å": "2.69 to 2.70", "contacts_of_bonding_length_between_copies": {"Al–Al": 18}, "mean_bader_charge_e": 1.16, "work_function_eV": 4.43, "largest_move_of_a_slab_atom_Å": 0.27, "the_last_copy_is_bonded": "Al to 3 Rh", "the_last_copy's_wavenumbers_cm-1": "164 259 264", "structure_Å": "Al 0.79 3.10 1.71; Al -1.07 9.34 0.72; Al 5.19 4.23 0.72; Al 9.37 0.82 0.72; Al 1.02 7.64 0.72; Al 3.11 5.93 0.72; Al 7.28 2.52 0.72; Al 4.96 8.21 1.71; Al 9.14 4.80 1.71; Al 7.05 6.50 1.71; Al 2.88 1.39 1.71; Al 4.96 -0.31 1.71"}}, {"copies": 13, "per_nm²": 12.2, "each_further_copy_eV": {"rev-vdW-DF2": 0.36, "r²SCAN+rVV10": 0.32, "optB88-vdW": 0.31, "RPBE": 0.47, "range": "0.16 eV, 44% of their mean size (0.05 eV without RPBE)", "signs": "agree"}, "mean_of_all_copies_eV": {"rev-vdW-DF2": -1.53, "r²SCAN+rVV10": -1.61, "optB88-vdW": -1.54, "RPBE": -1.31}, "in_rev-vdW-DF2": {"copies_by_their_bonds": {"Al to 5 Rh": 6, "Al to 3 Rh": 5, "Al to 2 Rh": 2}, "bonds_to_the_slab_Å": {"Al–Rh": "2.40 to 2.81"}, "to_the_nearest_other_copy_Å": "2.63 to 2.74", "contacts_of_bonding_length_between_copies": {"Al–Al": 22}, "mean_bader_charge_e": 1.13, "work_function_eV": 4.36, "largest_move_of_a_slab_atom_Å": 0.41, "the_last_copy_is_bonded": "Al to 5 Rh", "the_last_copy's_wavenumbers_cm-1": "229 250 300", "structure_Å": "Al 0.81 3.03 1.70; Al 5.22 4.29 0.69; Al -1.17 9.22 0.71; Al 3.37 2.30 2.23; Al 0.92 7.52 0.71; Al 9.41 0.82 0.71; Al 4.89 8.22 1.70; Al 7.33 2.56 0.70; Al 3.67 10.58 2.23; Al 1.21 10.01 1.51; Al 9.13 4.75 1.70; Al 7.00 6.48 1.70; Al 3.09 5.97 0.71"}}, {"copies": 14, "per_nm²": 13.1, "each_further_copy_eV": {"rev-vdW-DF2": 0.01, "r²SCAN+rVV10": -0.23, "optB88-vdW": 0.13, "RPBE": -0.08, "range": "0.36 eV, 320% of their mean size (0.36 eV without RPBE)", "signs": "differ"}, "mean_of_all_copies_eV": {"rev-vdW-DF2": -1.42, "r²SCAN+rVV10": -1.51, "optB88-vdW": -1.42, "RPBE": -1.22}, "in_rev-vdW-DF2": {"copies_by_their_bonds": {"Al to 3 Rh": 6, "Al to 5 Rh": 6, "Al to 2 Rh": 2}, "bonds_to_the_slab_Å": {"Al–Rh": "2.45 to 2.69"}, "to_the_nearest_other_copy_Å": "2.65 to 2.72", "contacts_of_bonding_length_between_copies": {"Al–Al": 31}, "mean_bader_charge_e": 1.07, "work_function_eV": 4.51, "largest_move_of_a_slab_atom_Å": 0.38, "the_last_copy_is_bonded": "Al to 3 Rh", "the_last_copy's_wavenumbers_cm-1": "165 240 251", "structure_Å": "Al 9.73 3.44 1.58; Al 5.67 6.95 1.59; Al 5.20 4.22 0.64; Al 7.25 2.45 0.73; Al 0.95 7.60 0.73; Al 1.74 4.23 2.43; Al -1.16 9.24 0.74; Al 9.29 0.71 0.74; Al 3.10 5.94 0.64; Al 1.34 1.64 1.54; Al 3.64 8.69 1.59; Al 3.51 0.00 1.59; Al 3.79 2.55 2.43; Al 7.79 5.31 1.59"}}, {"copies": 16, "per_nm²": 15.0, "each_further_copy_eV": {"rev-vdW-DF2": -0.26, "r²SCAN+rVV10": -0.34, "optB88-vdW": -0.28, "RPBE": -0.17, "range": "0.17 eV, 65% of their mean size (0.08 eV without RPBE)", "signs": "agree"}, "mean_of_all_copies_eV": {"rev-vdW-DF2": -1.28, "r²SCAN+rVV10": -1.37, "optB88-vdW": -1.28, "RPBE": -1.09}, "in_rev-vdW-DF2": {"copies_by_their_bonds": {"Al to 3 Rh": 6, "Al to 5 Rh": 6, "Al to 2 Rh": 4}, "bonds_to_the_slab_Å": {"Al–Rh": "2.47 to 2.65"}, "to_the_nearest_other_copy_Å": "2.64 to 2.70", "contacts_of_bonding_length_between_copies": {"Al–Al": 38}, "mean_bader_charge_e": 1.04, "work_function_eV": 4.48, "largest_move_of_a_slab_atom_Å": 0.37, "the_last_copy_is_bonded": "Al to 2 Rh", "the_last_copy's_wavenumbers_cm-1": "183 209 241", "structure_Å": "Al 9.77 3.45 1.59; Al 5.52 6.76 1.56; Al 5.16 4.20 0.62; Al 7.23 2.47 0.72; Al 0.97 7.58 0.72; Al 1.75 4.23 2.45; Al -1.10 9.31 0.62; Al 9.34 0.78 0.62; Al 3.08 5.90 0.62; Al 1.35 1.65 1.56; Al 3.50 8.56 1.59; Al 1.42 10.26 1.59; Al 3.80 2.56 2.45; Al 7.69 5.15 1.59; Al 5.93 9.35 2.45; Al 7.97 7.68 2.45"}}, {"copies": 18, "per_nm²": 16.9, "each_further_copy_eV": {"rev-vdW-DF2": -0.2, "r²SCAN+rVV10": -0.25, "optB88-vdW": -0.22, "RPBE": -0.2, "range": "0.05 eV, 23% of their mean size (0.05 eV without RPBE)", "signs": "agree"}, "mean_of_all_copies_eV": {"rev-vdW-DF2": -1.16, "r²SCAN+rVV10": -1.24, "optB88-vdW": -1.16, "RPBE": -0.99}, "in_rev-vdW-DF2": {"copies_by_their_bonds": {"Al to 3 Rh": 6, "Al to 5 Rh": 6, "Al to 2 Rh": 6}, "bonds_to_the_slab_Å": {"Al–Rh": "2.49 to 2.59"}, "to_the_nearest_other_copy_Å": "2.69 to 2.70", "contacts_of_bonding_length_between_copies": {"Al–Al": 48}, "mean_bader_charge_e": 0.99, "work_function_eV": 4.68, "largest_move_of_a_slab_atom_Å": 0.42, "the_last_copy_is_bonded": "Al to 2 Rh", "the_last_copy's_wavenumbers_cm-1": "135 204 241", "structure_Å": "Al 5.53 6.77 1.60; Al 3.44 8.47 1.60; Al -0.74 3.36 1.60; Al 1.35 10.18 1.60; Al 7.62 5.07 1.60; Al 1.35 1.66 1.60; Al 7.24 2.48 0.60; Al 5.16 4.19 0.60; Al -1.11 9.30 0.60; Al 3.07 5.89 0.60; Al 9.33 0.78 0.60; Al 0.98 7.59 0.60; Al 5.91 0.84 2.61; Al 3.82 2.55 2.61; Al 8.00 7.66 2.61; Al 1.73 4.25 2.61; Al 5.91 9.37 2.61; Al -0.36 5.96 2.61"}}], "denser_layers": "With 19 copies PET-MAD's relaxations left no such layer: a copy rose out of contact with the slab (32 starts). DFT didn't try that count. So the last row is where the search ended, and a real layer may saturate before or after it.", "unevenness": "In rev-vdW-DF2 these counts lie above patches of a thinner and a denser layer: 10 (0.23 eV a cell), 13 (0.45 eV a cell), 14 (0.55 eV a cell). Either the copies gather into islands, or the cell or the search missed a lower arrangement.", "whether_the_methods_agree_on_further_copies": {"margin_eV": 0.05, "on_each_member's_sign": {"agree": 9, "disagree": 1}, "on_each_pair's_order": {"agree": 41, "disagree": 0, "too_close_to_tell": 4}}, "run_times": ["a search for a fragment's layers with the learned potential PET-MAD (96 atoms): 2,856 s on 16 vCPUs (AMD EPYC).", "anneals by molecular dynamics, and relaxations with a learned potential, and not DFT, 10 runs (73 to 90 atoms): 86 to 152 s each on one shared H100.", "relaxations with a learned potential, and not DFT, 10 runs (73 to 90 atoms): 1 to 3 s each on one shared H100.", "rev-vdW-DF2 relaxation of a slab in our DFT code, 33 runs (72 to 90 atoms): 34 to 99 s each on 16 vCPUs (AMD EPYC).", "rev-vdW-DF2 single point on a slab in our DFT code, with a search for lower electronic states, 12 runs (72 to 90 atoms): 25 to 419 s each on 16 vCPUs (AMD EPYC).", "r²SCAN+rVV10 single point on a slab in our DFT code, with a search for lower electronic states, 11 runs (72 to 90 atoms): 118 to 160 s each on 16 vCPUs (AMD EPYC).", "optB88-vdW single point on a slab in our DFT code, with a search for lower electronic states, 11 runs (72 to 90 atoms): 38 to 68 s each on 16 vCPUs (AMD EPYC).", "RPBE single point on a slab in our DFT code, with a search for lower electronic states, 11 runs (72 to 90 atoms): 28 to 64 s each on 16 vCPUs (AMD EPYC, Intel Xeon).", "rev-vdW-DF2 force constants of an adsorbate by finite differences in our DFT code, 10 runs (73 to 90 atoms): 68 to 129 s each on 16 vCPUs (AMD EPYC)."]}